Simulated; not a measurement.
{"formula": "MgTi4Te8", "space_group": "R-3m", "property": "magnetic ordering temperature, exchange couplings and magnons", "method": {"name": "r²SCAN linear response, with a classical Monte Carlo", "program": "The DFT code and UppASD 6.0.2"}, "notes": ["The spins are turned slightly, with all the electrons free to relax, and the energy is mapped on E = −Σ J e·e over pairs of unit vectors, so a positive J favours parallel spins.", "The Curie–Weiss temperature is much rougher than an ordering temperature, and can have the wrong sign where couplings compete.", "A coupling's neighbours are the number of such pairs that an atom of its first site has, on average.", "An element's sites are numbered as they come in the structure.", "The values leave out spin–orbit coupling.", "The remaining notes are on the crystal's structure and ground state.", "r²SCAN+rVV10 can give a metal moments that are too large, or that the real one lacks, and can choose the wrong order."], "caution": "Some of these results are doubtful; see the notes after them.", "values": {"curie_temperature_K": 97, "mean_field_temperature_K": 268, "curie_weiss_temperature_K": 258, "model_keeps_the_order": true, "magnon_bandwidth_meV": 389, "mean_spins_with_what_they_induce_μB": {"Ti1": 0.88, "Ti2": 0.43}, "chief_couplings": [{"pair": "Ti1–Ti2", "distance_Å": 3.84, "neighbours": 6, "J_meV": 15.2}, {"pair": "Ti1–Ti2", "distance_Å": 6.65, "neighbours": 6, "J_meV": -0.8}, {"pair": "Ti2–Ti2", "distance_Å": 3.84, "neighbours": 4, "J_meV": 6.6}, {"pair": "Ti2–Ti2", "distance_Å": 7.36, "neighbours": 4, "J_meV": 0.39}, {"pair": "Ti2–Ti2", "distance_Å": 7.68, "neighbours": 4, "J_meV": 2.0}, {"pair": "Ti2–Ti2", "distance_Å": 7.68, "neighbours": 2, "J_meV": 0.9}, {"pair": "Ti2–Ti2", "distance_Å": 10.16, "neighbours": 8, "J_meV": -0.6}, {"pair": "Ti2–Ti2", "distance_Å": 11.52, "neighbours": 4, "J_meV": 1.3}, {"pair": "Ti1–Ti1", "distance_Å": 7.68, "neighbours": 6, "J_meV": 3.9}]}, "structure": {"cell": {"a": 7.68, "c": 21.069}, "sites": [["Mg", "3a", 0, 0, 0], ["Ti", "3b", 0, 0, 0.5], ["Ti", "9d", 0.5, 0, 0.5], ["Te", "6c", 0, 0, 0.2466], ["Te", "18h", 0.1653, 0.8347, 0.5802]], "relaxed_in": "r²SCAN+rVV10", "starting_structure": "a calculated one from the Alexandria database"}, "ground_state": {"method": "r²SCAN+rVV10", "program": "dft", "energy_above_hull_meV_per_atom": 48, "magnetic_order": "ferromagnetic", "kind_of_order_is_decided_in_this_method": false}, "notes_on_the_results": {"notes": ["In this calculation it is a metal.", "All of one atom's couplings add up to: Ti1 +93.4, Ti2 +57.2 meV. The model fades them out between 12 and 24 Å, and each sum is of the faded ones, though the chief couplings are given whole.", "In the model this order is stable against every small turn, so no spiral, canting or other order lies lower. But the DFT code, with all the couplings that its k-mesh gives and none faded out, warned that the order is unstable. So it is doubtful that the order holds, though the model keeps it.", "Moments this small change their size as they turn, which the model leaves out, so the temperatures may be wrong by a factor of two or more.", "The magnons are from linear spin-wave theory without anisotropy, and the stiffness D of ħω = Dq² is 99 meV Å², the geometric mean of three principal values that run from 41 to 150. That is an exchange stiffness A of 0.24 pJ/m. But the long waves depend too much on distant couplings for that to be given as a value. The higher magnons would be broadened by the electrons' spin flips. The model holds these small moments at a fixed size, so its magnons may be far off.", "The response is on a k-mesh of 320 points, with a smearing of 0.1 eV.", "A metal's distant couplings converge slowly. In our test on 142 metals of up to 16 atoms, by the force theorem, a k-mesh 1.5 times as fine, with the couplings faded out by 36 Å, changed the mean-field temperature by a median 1%. It changed those stiffnesses and magnon speeds that we would give as values by a median 3%, and one in ten by over 14%, and it reversed the order's stability against small turns in 9 of the metals.", "The remaining notes are on the crystal's structure and ground state.", "The magnetic order is undecided, since the lowest states are too close to rank with confidence."]}, "run_times": {"this_property": ["r²SCAN single point (13 atoms, 50 k-points, spin-polarised, light settings): 29 s on 4 vCPUs (Intel Xeon).", "r²SCAN single point with exchange couplings (13 atoms, 320 k-points, spin-polarised): 4.8 min on 16 vCPUs (Intel Xeon).", "UppASD, classical Heisenberg Monte Carlo temperature scan with the model's ground state and spin waves (4 spins and 1,324 couplings per cell, supercells of some thousands of spins): 4.3 min on 2 vCPUs (AMD EPYC).", "Together these used 88 vCPU-minutes."]}}